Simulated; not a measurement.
{"formula": "Sc2CoNi2", "space_group": "Immm", "property": "relaxed structure and formation energy", "method": {"name": "r²SCAN", "program": "our DFT code", "known_error": "On magnetic metals in our tests, it missed measured formation enthalpies by 0.08 eV per atom and volumes by 2% on average. Its competing phases and elements may have used any of our builds. Put on one zero, their energies agreed within 0.13 meV per atom in nine of ten, but about one magnetic run in fifty ended in another state."}, "notes": ["A learned potential took the relaxation's first steps, and DFT finished it. No distortion of lower symmetry was looked for, except any that an order of spins or orbitals brings, so the crystal may be unstable against one.", "The hull is built from a list of measured and predicted phases of these elements, in the same method. Most of those were relaxed by a learned potential and then loosely by DFT, which in a few left the potential's cell as it was.", "In our tests the cohesive energies of 22 transition metals missed by 0.4 eV per atom on average, and a compound carries its elements' errors in proportion.", "The states at the Fermi level are averaged over about 0.1 eV.", "The formation energy is relative to hcp Sc (ferromagnetic in r²SCAN, unlike the real metal; the moments lower that metal by about 40 meV per Sc atom), ferromagnetic fcc Co (lower in r²SCAN than its usual form) and ferromagnetic fcc Ni.", "Our list of phases has no other structure of this formula, so none was compared.", "r²SCAN puts the magnetic metals Cr, Fe and Co too low in energy beside many of their compounds, so one that has been made can seem unstable, most of all where that element is among its competing phases. In our tests, the formation energies of CoSb, Co₂P, Zr₂Co, HfCo₂, FeGe, FeSi and Cr₃Si lay about 0.1 to 0.2 eV per atom above measured ones, but those of Pt's alloys with Cr or Fe (CrPt₃, FePt, FePt₃ and Fe₃Pt) lay about as far below.", "r²SCAN can give a metal moments that are too large, or that the real one lacks, and can choose the wrong order."], "values": {"formation_energy_eV_per_atom": -0.339, "energy_above_hull_meV_per_atom": 85, "cohesive_energy_eV_per_atom": 4.76, "band_gap_eV": 0.0, "states_at_fermi_level_per_eV_per_atom": 0.61, "unenhanced_sommerfeld_coefficient_mJ_per_K2_per_mol_of_atoms": 1.45, "density_g_per_cm3": 5.8, "volume_Å3_per_atom": 15.25, "magnetic_order": "antiferromagnetic", "kind_of_order_is_decided_in_this_method": true, "net_moment_μB_per_formula_unit": 0.0, "dimensions_of_bonding": 3, "is_polar": false, "nearest_neighbours_Å": {"Co–Ni": 2.36, "Sc–Ni": 2.67}, "neighbours": {"Sc": "6 Ni (2 at 2.67 and 4 at 2.79 Å), 4 Co (2 at 2.89 and 2 at 3.09 Å) and 5 Sc (1 at 3.07 and 4 at 3.27 Å)", "Co": "4 Ni at 2.36 Å and 8 Sc (4 at 2.89 and 4 at 3.09 Å) [icosahedron]", "Ni": "2 Co at 2.36 Å, 2 Ni at 2.38 and 2.51 Å and 6 Sc (2 at 2.67 and 4 at 2.79 Å)"}, "lowest_mixture_of_other_formulas": [{"formula": "ScNi2", "space_group": "Fd-3m", "share_of_atoms": 0.4, "formation_energy_eV_per_atom": -0.488, "structure_is_from": "the Materials Project"}, {"formula": "Sc2CoNi", "space_group": "P4/mmm", "share_of_atoms": 0.4, "formation_energy_eV_per_atom": -0.401, "structure_is_from": "Alexandria"}, {"formula": "Sc2Co3Ni", "space_group": "R-3m", "share_of_atoms": 0.2, "formation_energy_eV_per_atom": -0.341, "structure_is_from": "Alexandria"}], "energy_above_that_mixture_meV_per_atom": 85}, "structure": {"cell": {"a": 4.002, "b": 4.891, "c": 7.793}, "sites": [["Sc", "4i", 0, 0, 0.3028], ["Co", "2b", 0, 0.5, 0.5], ["Ni", "4g", 0, 0.2562, 0]], "relaxed_in": "r²SCAN", "before_relaxation": {"source": "a calculated one from the Alexandria database", "space_group": "Immm", "cell": {"a": 4.063, "b": 4.845, "c": 7.704}, "sites": [["Sc", "4i", 0, 0, 0.301], ["Co", "2b", 0, 0.5, 0.5], ["Ni", "4g", 0, 0.2578, 0]]}}, "repeats": [{"of": "relaxation and ground state", "report": ["VASP relaxed Sc₂CoNi₂ again in r²SCAN, from our DFT code's structure but with its own starting spins, with VASP's own PAW files and energies of the elements. Our DFT code's values are in brackets.", "It has space group Immm, with a = 4.014 Å (4.002 Å), b = 4.880 Å (4.891 Å), c = 7.775 Å (7.793 Å), and no atom shifted by more than 0.003 Å within the cell.", "Formation energy: −0.339 eV per atom (−0.339).", "Volume: 15.23 Å³ per atom (15.25).", "Gap: 0.00 eV (0.00).", "Net moment: 0.00 μB per formula unit (0.00).", "Largest site moment: 1.83 μB (1.81).", "Magnetism: undecided, since the lowest states are too close to rank with confidence. One has a net moment of 1.8 μB per formula unit, and the results here are for another, which is antiferromagnetic, with no net moment. Spins are parallel out to 4.88 Å, and opposed in all of the Co–Co pairs at 5.01 Å and in none at 6.32 Å. The spins form alternating (001) layers, 3.9 Å apart. The moments within atomic spheres, whose radii are about 0.4 of each atom's shortest bond and so grow with it, are Sc ±0.09, Co ±1.83, Ni ±0.36 μB.", "This is the lowest state found from eight collinear starts. On the structure relaxed from parallel spins, rougher runs with fewer k-points give the states these energies in meV per Co, by the share of Co–Co pairs that are opposed: parallel, 0; this order (none at 3.97 Å, none at 4.89 Å and all at 5.04 Å), +0.5; none at 3.97 Å, half at 4.89 Å and 1/4 at 5.04 Å, +13.2; none at 3.97 Å, all at 4.89 Å and half at 5.04 Å, +22; all at 3.97 Å, none at 4.89 Å and half at 5.04 Å, +147. With each relaxed and with the full k-points, this state lies 6.2 meV per Co below parallel spins. The list leaves out further states, from +149 up."], "run_times": {"this_calculation": ["The learned potential PET-OMat, finite-difference Hessian to precondition DFT's relaxation, 5 runs: from 8 s (5 atoms) to 14 s (10 atoms) on 4 vCPUs, summing to 54 s."]}}], "run_times": {"relaxation_and_ground_state": ["The learned potential PET-OMat, first guess at the structure, which DFT may not use (5 atoms): 7 s on 4 vCPUs (AMD EPYC).", "Our DFT code, r²SCAN single point, 7 runs: from 6 s (5 atoms, 128 k-points, spin-polarised) to 46 s (5 atoms, 1,280 k-points, spin-polarised) on 4 vCPUs, summing to 2.5 min.", "Our DFT code, r²SCAN single point, 8 runs (spin-polarised): from 14 s (10 atoms, 300 k-points, light settings) to 59 s (20 atoms, 320 k-points) on 16 vCPUs (Intel Xeon), summing to 3.7 min.", "Our DFT code, r²SCAN relaxation, 4 runs (spin-polarised): from 9 s (5 atoms, 576 k-points, 6 steps) to 48 s (10 atoms, 240 k-points, 9 steps) on 16 vCPUs, summing to 1.9 min.", "Our DFT code, r²SCAN single point with band energies (20 atoms, 320 k-points, bands at 160 k-points, spin-polarised): 1.7 min on 16 vCPUs (Intel Xeon).", "Together these used 2.1 vCPU-hours."]}}